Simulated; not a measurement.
{"formula": "NiPd3Au4", "space_group": "I4/mmm", "property": "magnetocrystalline anisotropy and orbital moments", "method": {"name": "r²SCAN with spin–orbit coupling, in the projected form, by second variation, summed by tetrahedra", "program": "dft", "known_error": "On 20 ferromagnetic metals in our tests, given their measured structures and orders, it had the measured easy direction for 16 and the anisotropy constant within a factor of two for 10, but another order can reverse its sign. r²SCAN has no unique form for spins that can tilt. On 60 random magnets with small cells, in the DFT code but with smearing, older PAW data and coarser k-meshes, the spin–orbit part in its multicollinear form, which we trust less, differed from the projected form's by a median of 21%, and had the other sign for 6. In the projected form, second variation came within 10% of self-consistent runs for 56 of the 58 of those that had both."}, "notes": ["In the calculated order, spins are opposed in half of the Ni–Ni pairs at 4.01 Å and in all at 5.68 Å. The real crystal's pattern can be another.", "The anisotropy is for 0 K, and includes the dipolar energy. We haven't tested the orbital moments against measurements.", "The remaining notes are on the crystal's structure and ground state.", "r²SCAN can give a metal moments that are too large, or that the real one lacks, and can choose the wrong order."], "caution": "Some of these results are doubtful; see the notes after them.", "values": {"anisotropy_constant_MJ_per_m3": 0.0007, "anisotropy_energy_meV_per_magnetic_atom": 0.0006, "hard_axis": "[0 1 0.02]", "direction_is_clear_of_the_k_point_error": false, "orbital_moments_μB": {"spins along [0 1 −3]": {"Ni": 0.076, "Au": 0.004}, "spins along a": {"Ni": 0.07, "Au": 0.003}}}, "structure": {"cell": {"a": 4.013, "c": 15.659}, "sites": [["Ni", "2a", 0, 0, 0], ["Pd", "2b", 0, 0, 0.5], ["Pd", "4e", 0, 0, 0.2505], ["Au", "8g", 0, 0.5, 0.122]], "relaxed_in": "r²SCAN", "starting_structure": "a calculated one from the Alexandria database"}, "ground_state": {"method": "r²SCAN", "program": "dft", "energy_above_hull_meV_per_atom": 56, "magnetic_order": "antiferromagnetic", "kind_of_order_is_decided_in_this_method": false}, "notes_on_the_results": {"notes": ["Spin–orbit coupling is added to the collinear state by second variation. In r²SCAN the spin moments within atomic spheres are Ni ±1.08 μB.", "The easiest direction comes out as [0 1 −3]. Spins along a cost 0.0006 meV per magnetic atom more, and along [0 1 0.02], the hardest, 0.2880. The barrier between the first two is K = 0.001 MJ/m³, to within about 0.045 from the k-points and how they are summed. K is too near its error, so which direction is easier isn't settled. The order has less symmetry than the crystal, and this is for the domain whose spins are reversed by the shortest step along b and kept by that along a.", "In meV per magnetic atom, the energy along a less that along [0 1 −3] is made of +0.0375 from spin–orbit coupling in second variation with smearing, −0.0351 from removing the smearing and −0.0018 from the dipolar fields between the atoms (without a sample's shape). Half the change in each element's spin–orbit energy is Ni −0.1611, Pd −0.0872, Au +0.2870. That splits what two elements cause together equally between them, and would add up to the first part if second order were exact. The shares leave out what removing the smearing adds, so they are at best a rough guide to which element causes the anisotropy.", "Orbital moments are means over a site's atoms, projected on orthogonalised (Löwdin) atomic orbitals, in second variation, and positive where parallel to the atom's spin.", "The elements' parts nearly cancel, so second variation may be far off a self-consistent result.", "The dipolar part is summed over the spin density of the run without spin–orbit coupling. It leaves out each atom's field on itself, taking an atom to be all the points that lie nearest to it. With touching spheres as the atoms, it would be −0.0019 meV per magnetic atom, in place of −0.0018.", "In its projected form, r²SCAN sees the spin density only along the direction that is being tested, so a tilt of the spins away from that direction has no exchange field.", "By the DFT code's own check, the state without spin–orbit coupling may be unstable. No lower one was sought, and it could have another anisotropy.", "The finest k-mesh has 1,600 points. The directions' energies are summed on it by tetrahedra, which have no smearing but converge more slowly with the k-mesh. The density, the spin and orbital moments and the elements' shares have a Gaussian smearing of 0.1 eV. The PAW data and the cutoff, of 528 eV, are the defaults of the DFT code.", "The remaining notes are on the crystal's structure and ground state.", "The magnetic order is undecided, since the lowest states are too close to rank with confidence."]}, "run_times": {"this_property": ["r²SCAN single point (16 atoms, 200 k-points, spin-polarised): 47 s on 16 vCPUs (Intel Xeon).", "NumPy and SciPy, dipolar sum over the spin density: 5 s on 16 vCPUs (Intel Xeon).", "r²SCAN single point with force-theorem magnetic anisotropy, continued from the converged state (16 atoms, 200 k-points, 1,600-point k-mesh for the non-self-consistent bands, spin-polarised): 5.9 min on 16 vCPUs (Intel Xeon).", "Together these used 1.8 vCPU-hours."]}}